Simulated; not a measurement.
{"formula": "CuPd2Se2", "space_group": "Ibam", "property": "Bader charges", "method": {"name": "r²SCAN, with Bader's analysis of the density", "program": "our DFT code", "known_error": "In our tests on over 100 crystals, our DFT code's and VASP's mean charges of an element differed by 0.01 e in the median, and by about 0.3 e at most, in perchlorates, where our DFT code's match a calculation with all the electrons."}, "notes": ["A Bader charge is not an oxidation state: in a salt it's usually smaller, and in an alloy it also counts how the atoms share the space.", "Our own script averages the atoms' charges, and gives any maximum of the density on a bond between two like atoms of a non-metal or metalloid to those atoms.", "Electrons between the atoms, as in an electride, count as an atom's unless the density has a maximum there."], "structure": {"cell": {"a": 6.232, "b": 10.969, "c": 4.904}, "sites": [["Cu", "4a", 0, 0, 0.25], ["Pd", "8j", 0.1298, 0.388, 0], ["Se", "8j", 0.2312, 0.147, 0]], "relaxed_in": "r²SCAN", "starting_structure": "a calculated one from the Alexandria database"}, "values": {"mean_charges_e": {"Cu": 0.35, "Pd": 0.12, "Se": -0.29}, "mean_basin_volumes_Å3": {"Cu": 11.2, "Pd": 16.6, "Se": 19.7}}, "ground_state": {"method": "r²SCAN", "program": "our DFT code", "energy_above_hull_meV_per_atom": 120, "magnetic_order": "none"}, "run_times": {"this_property": ["Our DFT code, r²SCAN single point with Bader charges (10 atoms, 600 k-points): 58 s on 4 vCPUs (Intel Xeon)."]}}